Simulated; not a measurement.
{"material": "amorphous SiO₂/largely crystalline HfO₂ with an oxide layer of 75% Sc and 25% Ge", "family": "dipole layers between amorphous silica and largely crystalline hafnia", "design": {"dopant": "Ge", "codopant": "Sc", "share": 75}, "added_cations_1e14_per_cm2": {"Ge": 1.81, "Sc": 5.44}, "method": "Learned potentials made this structure. NEP89 quenched the two films, and PET-MAD relaxed them, and then, with every mass set to 25 u, melted the middle of the stack at 5000 K, held it at 3200 K for 4.5 ps, cooled it to 1400 K in 9 ps and then to 100 K, and relaxed it. r²SCAN at 500 eV (PAW, Γ point, dipole correction) then relaxed it for up to 12 steps, towards 0.12 eV/Å. Atoms tagged 0 stayed where the potentials put them, and those tagged 2 moved as one body. The undoped stacks' and crystalline oxides' values were calculated beforehand in the DFT code, with the same PAW files. A threshold shift is the vacuum step of a blank, which is the same stack with a layer of HfO₂, less this stack's.", "check_against_measurements": "This method missed its check: for six elements, differences between mean shifts were 0.32 V off, where 0.25 was allowed and predicting no change gives 0.44. That supports a large change's direction, and not its size. The other quantities are unchecked. No measured shift was compared for Ge. Measured with Sc alone, in other stacks: −0.05 V for a whole film of its oxide, with fixed charge taken out (Adachi et al., ECS Transactions 11(4), 157, 2007).", "limits": "There is no silicon channel, gate metal or fixed charge, and the layer was put at the interface by hand. The potentials have no explicit long-range electrostatics. PET-MAD's energies favour large dipoles more than r²SCAN's do, so it probably exaggerates differences between layers. The slab's free faces can set its gap. The melt's height is fixed by an assumed volume for each oxide, which the added thickness mostly repeats.", "note": "This is one small glass. Its step scatters from glass to glass by 0.6 to 1.2 V, depending on the layer, so only the mean of many is a prediction. A state's shares are as the DFT code divides it among the atoms, and another division would give other shares.", "zero_of_the_shifts": "The blank only adds HfO₂ to HfO₂, which should shift nothing, yet its vacuum step lies 0.26 ± 0.05 V from that of the stack with no layer, for an unknown cause. So the zero of these shifts is unsure by about that much, and those from the blank were mostly more negative than the measured ones. This layer's mean shift is negative from the blank and positive from the stack with no layer, so the calculation doesn't show which way it moves a threshold.", "threshold_shift_of_all_cells_V": {"mean": -0.05, "standard_error": 0.074, "cells": 128, "mean_from_the_stack_with_no_layer": 0.215}, "r2SCAN": {"vacuum_step_hafnia_less_silica_eV": -1.548, "slab_gap_eV": 4.416, "highest_filled_state_shares": {"Si": 0.0, "O": 0.95, "Hf": 0.04, "Sc": 0.01, "Ge": 0.0}, "lowest_empty_state_shares": {"Si": 0.0, "O": 0.33, "Hf": 0.3, "Sc": 0.37, "Ge": 0.0}, "threshold_shift_V": 0.301, "largest_force_left_eV_per_angstrom": 0.04, "dopants": {"Ge": {"effective_coordination_number": 3.98, "oxygen_bond_angstrom": 1.757, "share_of_its_oxygens_on_Si": 0.75, "share_of_its_oxygens_on_Hf": 0.0}, "Sc": {"effective_coordination_number": 4.98, "oxygen_bond_angstrom": 2.078, "share_of_its_oxygens_on_Si": 0.59, "share_of_its_oxygens_on_Hf": 0.41}}, "Si_O_Si_bridges": 37, "oxygens_on_one_Si": 22, "O_O_bonds": 0}, "structure_from_the_learned_potentials": {"cell_angstrom": [10.5, 10.5, 29.0], "elements": "Si O O O O O O Si O Si O O Si O Si Si O O O O O O O Si O Si Si Si O Si O O Si O Si O O O Si Si O O O O O O Si Si O O O O O O Si Si O O O O O Si Si O O O O Si O Si O Si Hf O O Hf O O Hf Hf Hf O O Hf O O Hf O O O O O O Hf Hf O O Hf O O O O O O O O Hf O O Hf O O Hf Hf O O Hf O O O O O O Hf O Hf O O O Hf O O O Hf Hf Hf Hf O O O O O Hf Hf O O O O Sc O O Sc O Sc Sc Sc Ge Ge O O O O O O Sc", "tags": "111010101010111010011001010101100011111010010110000111001101001101000001211112221112221121212212111211121112221221221211222121111212212121212222111111111111111111111", "positions_angstrom": [[10.196, 3.83, 13.103], [1.826, 1.973, 11.756], [1.739, 8.148, 16.26], [4.388, 4.452, 6.24], [2.034, 7.5, 11.735], [7.135, 4.186, 6.172], [5.778, 3.784, 11.861], [8.097, 5.47, 6.548], [9.433, 2.799, 14.136], [2.338, 1.19, 5.984], [6.253, 1.533, 9.998], [5.652, 2.505, 7.617], [5.443, 7.722, 9.857], [7.838, 6.171, 10.354], [3.594, 2.081, 15.826], [0.326, 8.301, 8.609], [9.036, 8.189, 11.872], [5.387, 7.601, 8.217], [7.51, 8.94, 7.15], [7.533, 1.849, 12.265], [3.87, 8.22, 14.386], [2.685, 3.723, 7.952], [7.8, 0.941, 7.741], [0.374, 1.986, 10.919], [9.202, 10.196, 5.595], [6.756, 2.676, 11.093], [0.176, 9.542, 5.926], [2.28, 8.059, 14.696], [9.549, 5.746, 5.847], [3.128, 1.051, 11.209], [1.253, 9.127, 13.99], [5.148, 8.707, 5.955], [6.307, 1.23, 8.389], [0.181, 9.492, 7.541], [2.626, 8.594, 10.727], [5.277, 6.051, 13.751], [9.424, 8.163, 9.393], [5.191, 6.346, 10.742], [7.437, 4.988, 9.302], [5.132, 10.328, 6.212], [10.049, 3.167, 11.629], [1.743, 5.409, 6.012], [5.978, 4.854, 8.453], [1.226, 3.763, 13.699], [0.517, 6.892, 7.819], [3.344, 1.652, 9.71], [4.971, 7.105, 15.025], [0.481, 6.482, 6.245], [0.49, 7.967, 5.459], [2.345, 2.781, 5.526], [3.814, 0.568, 5.666], [6.839, 8.454, 10.277], [1.632, 8.604, 9.465], [10.249, 0.537, 11.066], [2.765, 4.144, 6.382], [6.256, 7.944, 6.887], [7.674, 3.614, 10.122], [6.427, 7.612, 15.543], [8.501, 5.274, 8.123], [4.215, 1.526, 12.248], [6.557, 0.323, 5.549], [7.849, 10.387, 6.48], [6.574, 2.334, 16.038], [4.158, 8.601, 10.264], [1.267, 0.123, 5.354], [0.854, 2.522, 9.474], [5.297, 0.058, 7.837], [2.272, 2.344, 8.697], [1.971, 1.234, 7.567], [5.749, 4.013, 7.063], [7.004, 6.656, 6.268], [8.314, 7.742, 10.512], [9.947, 2.313, 23.21], [7.271, 0.586, 19.923], [6.76, 4.038, 19.73], [0.319, 6.094, 19.542], [9.879, 0.509, 19.546], [3.549, 4.062, 23.637], [2.106, 7.56, 22.115], [4.697, 5.81, 23.203], [2.801, 4.108, 18.271], [9.896, 7.747, 19.879], [4.067, 5.536, 18.845], [9.945, 5.812, 23.219], [5.947, 5.811, 21.618], [5.989, 0.56, 23.585], [0.182, 2.464, 19.577], [1.744, 4.04, 19.98], [8.797, 7.563, 23.646], [4.872, 7.93, 18.808], [8.8, 0.569, 23.645], [1.759, 0.664, 20.093], [8.798, 4.061, 23.64], [4.696, 9.308, 23.209], [0.579, 9.295, 19.481], [0.696, 9.305, 21.634], [2.87, 3.476, 16.333], [8.629, 4.401, 17.663], [1.456, 2.286, 18.017], [0.74, 4.064, 23.583], [7.079, 7.55, 20.052], [7.085, 5.947, 17.782], [9.733, 4.367, 19.507], [3.224, 9.309, 21.821], [1.966, 7.439, 19.892], [9.975, 9.31, 17.653], [3.092, 7.427, 17.968], [8.476, 2.313, 21.821], [0.74, 0.562, 23.584], [7.362, 7.562, 22.112], [1.624, 5.862, 17.807], [3.548, 7.56, 23.636], [9.948, 9.312, 23.221], [5.933, 5.972, 19.416], [8.475, 9.314, 21.834], [3.221, 5.811, 21.82], [8.74, 0.486, 17.895], [0.703, 2.311, 21.628], [5.088, 2.539, 15.358], [9.041, 2.462, 18.238], [0.695, 5.815, 21.632], [3.227, 2.309, 21.827], [5.99, 4.067, 23.584], [5.977, 2.14, 19.444], [3.549, 0.558, 23.64], [6.162, 9.295, 19.497], [4.138, 2.684, 18.827], [4.773, 0.316, 19.541], [7.326, 1.232, 15.093], [7.363, 0.563, 22.117], [9.45, 7.757, 15.531], [8.474, 5.813, 21.831], [5.988, 7.557, 23.58], [7.934, 7.623, 16.866], [7.36, 4.064, 22.112], [3.085, 0.75, 18.601], [4.696, 2.31, 23.216], [10.255, 4.283, 16.338], [5.95, 2.317, 21.633], [9.517, 6.318, 17.674], [0.739, 7.563, 23.593], [5.95, 9.306, 21.627], [2.111, 4.06, 22.111], [2.112, 0.559, 22.113], [7.352, 9.336, 17.806], [1.758, 6.515, 14.451], [2.506, 1.723, 14.68], [4.108, 6.652, 16.331], [1.502, 5.826, 12.665], [7.367, 3.705, 16.228], [2.369, 9.375, 18.349], [0.356, 6.27, 16.111], [9.371, 10.466, 13.777], [3.045, 2.902, 13.135], [10.388, 9.509, 12.333], [0.692, 2.599, 15.806], [4.972, 5.344, 12.158], [8.388, 1.404, 13.725], [3.692, 0.78, 16.727], [6.593, 1.619, 17.529], [10.021, 5.404, 12.95], [2.479, 10.077, 11.388], [3.301, 4.793, 12.306], [10.067, 0.945, 16.268], [10.494, 9.524, 15.647]]}, "structure_after_r2SCAN": {"cell_angstrom": [10.5, 10.5, 29.0], "elements": "Si O O O O O O Si O Si O O Si O Si Si O O O O O O O Si O Si Si Si O Si O O Si O Si O O O Si Si O O O O O O Si Si O O O O O O Si Si O O O O O Si Si O O O O Si O Si O Si Hf O O Hf O O Hf Hf Hf O O Hf O O Hf O O O O O O Hf Hf O O Hf O O O O O O O O Hf O O Hf O O Hf Hf O O Hf O O O O O O Hf O Hf O O O Hf O O O Hf Hf Hf Hf O O O O O Hf Hf O O O O Sc O O Sc O Sc Sc Sc Ge Ge O O O O O O Sc", "tags": "111010101010111010011001010101100011111010010110000111001101001101000001211112221112221121212212111211121112221221221211222121111212212121212222111111111111111111111", "positions_angstrom": [[10.077, 4.024, 12.88], [1.731, 2.01, 11.733], [1.633, 8.607, 16.062], [4.388, 4.452, 6.24], [2.147, 7.577, 11.693], [7.135, 4.186, 6.172], [5.708, 3.93, 11.817], [8.097, 5.47, 6.548], [9.225, 3.204, 14.028], [2.338, 1.19, 5.984], [6.22, 1.588, 9.989], [5.652, 2.505, 7.617], [5.43, 7.811, 9.834], [7.777, 6.233, 10.323], [3.487, 2.54, 15.767], [0.326, 8.301, 8.609], [8.866, 8.264, 11.909], [5.387, 7.601, 8.217], [7.51, 8.94, 7.15], [7.358, 1.947, 12.282], [3.729, 8.502, 14.17], [2.685, 3.723, 7.952], [7.8, 0.941, 7.741], [0.312, 1.996, 10.839], [9.202, 10.196, 5.595], [6.656, 2.776, 11.072], [0.176, 9.542, 5.926], [2.143, 8.372, 14.493], [9.549, 5.746, 5.847], [3.08, 1.127, 11.225], [1.104, 9.414, 13.779], [5.148, 8.707, 5.955], [6.307, 1.23, 8.389], [0.181, 9.492, 7.541], [2.653, 8.692, 10.672], [5.175, 6.306, 13.716], [9.463, 8.163, 9.456], [5.143, 6.462, 10.732], [7.42, 5.024, 9.294], [5.132, 10.328, 6.212], [9.92, 3.108, 11.563], [1.743, 5.409, 6.012], [5.978, 4.854, 8.453], [1.077, 3.975, 13.562], [0.517, 6.892, 7.819], [3.34, 1.714, 9.732], [4.845, 7.461, 14.904], [0.481, 6.482, 6.245], [0.49, 7.967, 5.459], [2.345, 2.781, 5.526], [3.814, 0.568, 5.666], [6.834, 8.543, 10.207], [1.65, 8.629, 9.424], [10.194, 0.54, 10.898], [2.765, 4.144, 6.382], [6.256, 7.944, 6.887], [7.647, 3.668, 10.138], [6.282, 8.061, 15.388], [8.501, 5.274, 8.123], [4.122, 1.659, 12.282], [6.557, 0.323, 5.549], [7.849, 10.387, 6.48], [6.393, 2.83, 15.911], [4.179, 8.748, 10.194], [1.267, 0.123, 5.354], [0.838, 2.57, 9.428], [5.297, 0.058, 7.837], [2.272, 2.344, 8.697], [1.971, 1.234, 7.567], [5.749, 4.013, 7.063], [7.004, 6.656, 6.268], [8.267, 7.79, 10.503], [9.651, 2.881, 23.05], [6.998, 1.15, 19.789], [6.505, 4.6, 19.591], [0.078, 6.601, 19.374], [9.605, 1.02, 19.287], [3.254, 4.63, 23.476], [1.811, 8.129, 21.954], [4.402, 6.378, 23.042], [2.597, 4.652, 18.132], [9.636, 8.257, 19.708], [3.826, 6.098, 18.737], [9.65, 6.38, 23.058], [5.651, 6.379, 21.457], [5.693, 1.128, 23.424], [-0.062, 2.975, 19.386], [1.467, 4.592, 19.808], [8.502, 8.131, 23.485], [4.635, 8.506, 18.615], [8.505, 1.137, 23.484], [1.448, 1.241, 19.929], [8.503, 4.629, 23.48], [4.4, 9.876, 23.048], [0.289, 9.809, 19.308], [0.401, 9.874, 21.473], [2.828, 3.972, 16.221], [8.411, 4.922, 17.47], [1.239, 2.835, 17.826], [0.444, 4.632, 23.422], [6.817, 8.127, 19.893], [6.899, 6.5, 17.638], [9.468, 4.876, 19.327], [2.929, 9.877, 21.66], [1.696, 7.995, 19.717], [9.657, 9.735, 17.438], [2.877, 7.958, 17.8], [8.181, 2.882, 21.66], [0.445, 1.13, 23.423], [7.067, 8.13, 21.951], [1.411, 6.377, 17.648], [3.253, 8.128, 23.475], [9.652, 9.88, 23.06], [5.711, 6.538, 19.243], [8.18, 9.882, 21.673], [2.925, 6.379, 21.659], [8.505, 1.014, 17.615], [0.408, 2.879, 21.467], [4.946, 2.932, 15.127], [8.853, 2.98, 17.978], [0.399, 6.383, 21.471], [2.932, 2.877, 21.666], [5.694, 4.635, 23.423], [5.71, 2.703, 19.329], [3.254, 1.126, 23.479], [5.92, 9.868, 19.32], [3.86, 3.23, 18.783], [4.502, 0.856, 19.451], [7.282, 1.645, 15.18], [7.068, 1.132, 21.956], [9.307, 8.213, 15.347], [8.179, 6.382, 21.67], [5.693, 8.125, 23.419], [7.799, 8.172, 16.722], [7.064, 4.632, 21.951], [2.841, 1.271, 18.496], [4.4, 2.879, 23.055], [10.058, 4.779, 16.158], [5.654, 2.885, 21.472], [9.322, 6.825, 17.513], [0.444, 8.131, 23.432], [5.654, 9.875, 21.466], [1.816, 4.628, 21.95], [1.817, 1.128, 21.952], [7.095, 9.897, 17.619], [1.555, 6.837, 14.34], [2.333, 2.078, 14.72], [3.958, 7.1, 16.226], [1.464, 5.981, 12.578], [7.142, 4.231, 16.032], [2.063, 9.928, 18.164], [0.164, 6.721, 15.963], [9.257, 10.794, 13.732], [2.923, 3.054, 13.069], [10.136, 9.664, 12.295], [0.53, 3.06, 15.689], [4.919, 5.497, 12.162], [8.273, 1.726, 13.732], [3.682, 1.296, 16.718], [6.337, 2.209, 17.428], [9.987, 5.566, 12.512], [2.479, 10.153, 11.346], [3.255, 4.925, 12.306], [9.977, 1.384, 16.108], [10.412, 9.953, 15.501]]}, "run_times": ["melt and quench of 2 cells with the learned potential PET-MAD, 64 runs (165 atoms): 1,991 to 5,880 s each on 4 vCPUs (AMD EPYC, Intel Xeon).", "r²SCAN relaxation, 128 runs (165 atoms): 129 to 1,307 s each on 16 vCPUs (AMD EPYC, Intel Xeon).", "HSE06 single point, 4 runs (165 atoms): 437 to 1,139 s each on 16 vCPUs (AMD EPYC, Intel Xeon)."]}